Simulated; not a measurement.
{"formula": "LaMgPd4Sn2", "space_group": "R-3m", "property": "orbital make-up of the electronic states", "method": {"name": "r²SCAN, with Löwdin's projections of the states", "program": "our DFT code", "known_error": "In our tests on 61 crystals, our DFT code and VASP agreed within 0.05 eV on a centre and 1 point on a share nine times in ten, but another choice of orbitals often changes a share by 10 to 60% of itself, and typically moves a centre by 0.1 eV, or by 0.3 for an early metal's d and 0.7 for a metal's p."}, "notes": ["Our DFT code projects the states on free atoms' orbitals, made orthogonal by Löwdin's method, and our own script averages over energy, so counts and shares are approximate.", "A shell's centre is the mean energy of the middle 80% of its filled states, over all its element's atoms, and its marks are the means around their 10% and 90% points. Its count includes its share of the bonds, so a formally empty shell has one too.", "Energies are from the Fermi level, and states are counted down to −12 eV, or −17 for La 5d, Sn 5s and Sn 5p. A shell may have gaps between its marks, so its centre is a mean and needn't be a level. Weight in a distant band can pull a mark far out, and the centre too.", "Densities of states are of both spins, and are converged to about 5%, except beside narrow peaks and in dips. Those at the Fermi level are averaged over about 0.1 eV, so beside a steep edge they take in its tail.", "The rest of the states lies in shells that aren't named, such as most elements' outer s, or in no orbital, as between the atoms. Most metals' empty p shells aren't projected on, so their neighbours' counts and shares take in part of that weight.", "The d shell of La is wide enough to take in part of the neighbours' states, so its weight in the filled states and at the Fermi level can be too high.", "The f shell of La is empty in the free atom, so its count is mixed in from other states, and its weight in the filled states and at the Fermi level depends much on the projection.", "These states are calculated without spin–orbit coupling, which would split Sn 5p."], "values": {"filled_shells": {"La 5d": {"electrons_per_atom": 2.0, "centre_eV": -2.12, "lower_mark_eV": -5.8, "upper_mark_eV": -0.2}, "La 4f": {"electrons_per_atom": 0.2, "centre_eV": -1.92, "lower_mark_eV": -4.2, "upper_mark_eV": -0.2}, "Pd 4d": {"electrons_per_atom": 9.4, "centre_eV": -3.28, "lower_mark_eV": -4.6, "upper_mark_eV": -2.0}, "Sn 5s": {"electrons_per_atom": 1.4, "centre_eV": -7.97, "lower_mark_eV": -9.2, "upper_mark_eV": -2.4}, "Sn 5p": {"electrons_per_atom": 2.9, "centre_eV": -3.21, "lower_mark_eV": -5.5, "upper_mark_eV": -0.5}}, "states_at_the_fermi_level_per_eV_per_atom": 0.5, "mean_states_per_eV_per_atom_in_ranges_from_the_fermi_level": {"−1.5 to 0 eV": 0.47, "−0.3 to 0 eV": 0.53, "0 to 0.3 eV": 0.5, "0 to 1.5 eV": 0.41}, "shares_at_the_fermi_level_percent": {"Sn 5p": 33, "Pd 4d": 26, "La 5d": 22, "Sn 5s": 3, "La 4f": 2, "the rest": 15}, "states_at_the_fermi_level_per_eV_per_atom_of_its_element": {"La 5d": 0.86, "La 4f": 0.08, "Pd 4d": 0.26, "Sn 5s": 0.052, "Sn 5p": 0.65}}, "structure": {"cell": {"a": 4.523, "c": 26.617}, "sites": [["La", "3a", 0, 0, 0], ["Mg", "3b", 0, 0, 0.5], ["Pd", "6c", 0, 0, 0.135], ["Pd", "6c", 0, 0, 0.4013], ["Sn", "6c", 0, 0, 0.2405]], "relaxed_in": "r²SCAN", "starting_structure": "a calculated one from the Alexandria database"}, "ground_state": {"method": "r²SCAN", "program": "our DFT code", "energy_above_hull_meV_per_atom": 41, "magnetic_order": "none"}, "notes_on_the_results": {"notes": ["Within 1.5 eV of the Fermi level the density of states, per eV and atom and averaged over about 0.1 eV, is highest (0.70) at −0.90 eV. It stays above half of that from −1.18 to +1.03 eV. Within 1.5 eV of the Fermi level it is lowest (0.29) at +1.35 eV."]}, "run_times": {"this_property": ["Our DFT code, r²SCAN single point with density of states (8 atoms, 9×9×9 k-mesh, 17×17×17 k-mesh for the density of states): 35 s on 16 vCPUs (AMD EPYC)."]}}